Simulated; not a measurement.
{"formula": "Co3PdAl4", "space_group": "P4/mmm", "property": "electric field gradients and quadrupole couplings", "method": {"name": "r²SCAN", "program": "our DFT code", "known_error": "In our tests on 74 crystals, none a known magnet or with a U, 83 quadrupole couplings lay typically 10% from the measured ones, but small ones can be far off, and in four salts with nearly degenerate d orbitals Fe's Mössbauer splittings were mostly 1.6 to 3 times too large."}, "notes": ["The gradients are for atoms at rest. Vzz is the tensor's principal value of largest size. A coupling is the size of eQVzz/h, for the isotope's tabulated quadrupole moment Q (Stone, IAEA, INDC(NDS)-0833, 2021). A site's number counts its element's sites in the structure's order.", "The gradient at Pd is what is left of large parts that cancel. In our repeats of gradients over 0.3 × 10²¹ V/m² that passed our other checks, our DFT code's and VASP's sizes differed by over a quarter at 3 of 36 sites of Pd and 12 of 55 of Pt.", "The gradients are those of the magnetic state, whose order, uneven filling of the orbitals or slight distortion can give a site a gradient or an asymmetry that the structure's symmetry forbids. Where it makes a site's atoms differ, the largest is given. An NQR line leaves out the hyperfine field of that order, which would split it.", "The remaining notes are on the crystal's structure and ground state.", "r²SCAN puts the magnetic metals Cr, Fe and Co too low in energy beside many of their compounds, so one that has been made can seem unstable, most of all where that element is among its competing phases.", "r²SCAN can give a metal moments that are too large, or that the real one lacks, and can choose the wrong order."], "caution": "Some of these results are doubtful; see the notes after them.", "structure": {"cell": {"a": 2.878, "c": 11.741}, "sites": [["Co", "1a", 0, 0, 0], ["Co", "2g", 0, 0, 0.2423], ["Pd", "1b", 0, 0, 0.5], ["Al", "2h", 0.5, 0.5, 0.1196], ["Al", "2h", 0.5, 0.5, 0.3577]], "relaxed_in": "r²SCAN", "starting_structure": "a calculated one from the Alexandria database"}, "values": {"sites": {"Co1": {"Vzz_1e21_V_per_m2": 0.76, "asymmetry": 0.11, "isotope": "59Co", "quadrupole_coupling_size_MHz": 7.74, "highest_NQR_line_MHz": 1.66}, "Co2": {"Vzz_1e21_V_per_m2": -1.15, "asymmetry": 0.41, "isotope": "59Co", "quadrupole_coupling_size_MHz": 11.7, "highest_NQR_line_MHz": 2.46}, "Pd": {"Vzz_1e21_V_per_m2": 1.41, "asymmetry": 0.82, "isotope": "105Pd", "quadrupole_coupling_size_MHz": 22.6, "highest_NQR_line_MHz": 6.14}, "Al1": {"Vzz_1e21_V_per_m2": 0.16, "asymmetry": 0.35, "Vzz_axis": "at right angles to c", "isotope": "27Al", "quadrupole_coupling_size_MHz": 0.57, "highest_NQR_line_MHz": 0.167}, "Al2": {"Vzz_1e21_V_per_m2": 0.23, "asymmetry": 0.85, "Vzz_axis": "along c", "isotope": "27Al", "quadrupole_coupling_size_MHz": 0.799, "highest_NQR_line_MHz": 0.217}}}, "ground_state": {"method": "r²SCAN", "program": "our DFT code", "energy_above_hull_meV_per_atom": 21, "magnetic_order": "antiferromagnetic"}, "notes_on_the_results": {"notes": ["By Löwdin's projections, Al1's p orbital along the axis of Vzz holds 0.80 electrons, and the two across it 0.81 each on average; Al2's p orbital along the axis of Vzz holds 0.79 electrons, and the two across it 0.79 each on average. These counts move charge from anions to cations, so they compare only between sites with like neighbours, and to about 0.03 electron. In our tests an imbalance of under 0.2 electron followed the gradient poorly.", "At Co1, Co2 and Pd, a coarser mesh of k-points may change the gradient by up to a quarter, or by 0.04 × 10²¹ V/m² where it is small.", "Where the asymmetry is near 1, Vzz's sign and axis say little.", "The remaining notes are on the crystal's structure and ground state.", "In its magnetic order, a distortion strains the crystal by up to 1.3%, which is averaged out in the structure that is given."]}, "run_times": {"this_property": ["Our DFT code, r²SCAN single point with electric field gradients, 2 runs (16 atoms, spin-polarised): 48 s (432 k-points) and 98 s (960 k-points) on 16 vCPUs (AMD EPYC).", "Our DFT code, r²SCAN single point (16 atoms, 512 k-points, spin-polarised): 87 s on 16 vCPUs (AMD EPYC).", "Together these used 62 vCPU-minutes."]}}